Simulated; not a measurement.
{"formula": "Rb2SnBr5Cl", "space_group": "I4mm", "property": "Mössbauer parameters", "of": {"nucleus": "119Sn"}, "method": {"name": "r²SCAN+rVV10", "program": "dft", "known_error": "In our tests its isomer shifts missed 27 measured ones by 0.12 mm/s on average, and its splittings were typically a quarter off, and too large for tin(II)."}, "notes": ["The parameters are for atoms at rest. Velocities are for the γ ray of 23.87 keV. The splitting has the sign of eQVzz, for the excited level's tabulated quadrupole moment Q of −132 mb (Stone, IAEA, INDC(NDS)-0833, 2021).", "The isomer shift is against CaSnO₃ or SnO₂, from the density at the nucleus by a straight line that is fitted to the measured shifts of 27 sites. How well it ranks similar crystals hasn't been tested.", "Spin–orbit coupling is left out, which can move the gradients at and beside Sn. In our tests it moved some heavy elements' by next to nothing, and Bi's in Bi₂Se₃ by over half.", "The remaining notes are on the crystal's structure and ground state.", "The gap of a halide in r²SCAN+rVV10 is typically 25 to 35% too narrow, by our tests."], "structure": {"cell": {"a": 7.458, "c": 10.429}, "sites": [["Rb", "4b", 0, 0.5, 0], ["Sn", "2a", 0, 0, 0.2489], ["Br", "2a", 0, 0, 0.4992], ["Br", "8c", 0.2476, 0.2476, 0.2498], ["Cl", "2a", 0, 0, 0.0133]], "relaxed_in": "r²SCAN+rVV10", "starting_structure": "a calculated one from the Alexandria database"}, "values": {"sites": {"Sn": {"isomer_shift_mm_per_s": 0.96, "quadrupole_splitting_mm_per_s": 0.01, "Vzz_1e21_V_per_m2": -0.117, "asymmetry": 0, "Vzz_axis": "along c (along its bonds to Br and Cl)"}}}, "ground_state": {"method": "r²SCAN+rVV10", "program": "dft", "energy_above_hull_meV_per_atom": 3, "magnetic_order": "none"}, "notes_on_the_results": {"notes": ["By Löwdin's projections, Sn's valence shell holds 1.14 s and 1.91 p electrons, of which the p orbital along the axis of Vzz holds 0.62 electrons, and the two across it 0.64 each on average. These counts move charge from anions to cations, so they compare only between sites with like neighbours, and to about 0.03 electron. In our tests an imbalance of under 0.2 electron followed the gradient poorly. In a few test crystals an s electron was worth about +3.6 mm/s of shift, and a p electron −0.4."]}, "run_times": {"this_property": ["r²SCAN+rVV10 single point with electric field gradients (9 atoms, 5×5×5 k-mesh): 30 s on 4 vCPUs (Intel Xeon).", "r²SCAN+rVV10 single point (9 atoms, 5×5×5 k-mesh): 37 s on 4 vCPUs (Intel Xeon).", "Together these used 4.5 vCPU-minutes."]}}